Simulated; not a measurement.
{"formula": "TlCr(PO4)2", "space_group": "R-3", "property": "band gap", "method": {"name": "HSE06, without phonons or spin–orbit coupling", "program": "dft", "known_error": "In our tests HSE06 left no gap in two magnets that are measured to have one of about 1 eV or more."}, "notes": ["The calculation keeps the crystal's symmetry, so it could miss a gap that needs orbitals or charges to order, or atoms to pair.", "The remaining notes are on the crystal's structure and ground state.", "r²SCAN+U can choose the wrong magnetic order, or give one to a crystal that really has none."], "caution": "The crystal's structure or ground state is in some doubt; see the notes after the results.", "values": {"band_gap_eV": 0.0, "sizes_of_the_largest_moments_within_atomic_spheres_μB": {"Cr": 1.71, "Tl": 0.29, "O": 0.2}}, "structure": {"cell": {"a": 4.727, "c": 22.874}, "sites": [["Tl", "3a", 0, 0, 0], ["Cr", "3b", 0, 0, 0.5], ["P", "6c", 0, 0, 0.2368], ["O", "6c", 0, 0, 0.3038], ["O", "18f", 0.0091, 0.3762, 0.882]], "relaxed_in": "r²SCAN+U (U = 1 eV on Cr)", "starting_structure": "a calculated one from the Alexandria database"}, "ground_state": {"method": "r²SCAN+U", "program": "dft", "energy_above_hull_meV_per_atom": 119, "band_gap_eV": 0.0, "band_gap_with_spin_orbit_eV": 0.0, "magnetic_order": "ferromagnetic"}, "notes_on_the_results": {"notes": ["It isn't counted as a half-metal in HSE06: the minority spin has a gap of 3.66 eV, but the Fermi level lies at or beyond its lower edge.", "The remaining notes are on the crystal's structure and ground state.", "The crystal comes out as a metal with its U, which suits insulators: a U favours moments, and an order of charges or orbitals that would open a gap can be missed."]}, "run_times": {"this_property": ["HSE06 single point with band energies, 2 runs (12 atoms, 108 k-points, bands at 3 k-points, spin-polarised): 77 s to 3.3 min each on 16 vCPUs (Intel Xeon).", "PBEsol+U single point, 5 runs (12 atoms, 25 k-points, spin-polarised): 11 to 17 s each on 4 vCPUs (Intel Xeon), summing to 70 s.", "PBEsol+U search for the lowest filling of the orbitals (12 atoms, 25 k-points, spin-polarised, light settings): 56 s on 4 vCPUs (Intel Xeon).", "Together these used 82 vCPU-minutes."]}}